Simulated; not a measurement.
{"formula": "Ca3Ag2Au", "space_group": "P4/mmm", "property": "relaxed structure and formation energy", "method": {"name": "r²SCAN", "program": "dft", "known_error": "On alloys and other crystals with few anions or none in our tests, it missed measured formation enthalpies by 0.05 eV per atom and volumes by 1.5% on average. Its competing phases and elements may have used any of our builds. Put on one zero, their energies agreed within 0.13 meV per atom in nine of ten, but about one magnetic run in fifty ended in another state."}, "notes": ["A learned potential took the relaxation's first steps, and DFT finished it. No distortion of lower symmetry was looked for, except any that an order of spins or orbitals brings, so the crystal may be unstable against one.", "The values with spin–orbit coupling rest on a further run, with no atom moved. All the others leave it out.", "The hull is built from a list of measured and predicted phases of these elements, in the same method. Most of those were relaxed by a learned potential and then loosely by DFT, which in a few left the potential's cell as it was.", "In our tests the cohesive energies of 22 transition metals missed by 0.4 eV per atom on average, and a compound carries its elements' errors in proportion.", "The states at the Fermi level are averaged over about 0.1 eV.", "A label such as Ca1 counts that element's sites, in the structure's order.", "The formation energy is relative to fcc Ca, fcc Ag and fcc Au."], "values": {"formation_energy_eV_per_atom": -0.46, "energy_above_hull_meV_per_atom": 33, "cohesive_energy_eV_per_atom": 3.03, "band_gap_eV": 0.0, "states_at_fermi_level_per_eV_per_atom": 0.78, "unenhanced_sommerfeld_coefficient_mJ_per_K2_per_mol_of_atoms": 1.83, "density_g_per_cm3": 6.02, "volume_Å3_per_atom": 24.49, "magnetic_order": "none", "formation_energy_with_spin_orbit_eV_per_atom": -0.464, "band_gap_with_spin_orbit_eV": 0.0, "states_at_fermi_level_with_spin_orbit_per_eV_per_atom": 0.77, "dimensions_of_bonding": 3, "is_polar": false, "nearest_neighbours_Å": {"Ca–Au": 3.12, "Ca–Ag": 3.18}, "neighbours": {"Ca1": "8 Ag at 3.18 Å and 6 Ca (4 at 3.66 and 2 at 3.74 Å)", "Ca2": "4 Au at 3.12 Å, 4 Ag at 3.21 Å and 6 Ca (1 at 3.49, 4 at 3.66 and 1 at 3.74 Å)", "Ag": "8 Ca (4 at 3.18 and 4 at 3.21 Å), 1 Au at 3.64 Å and 5 Ag (4 at 3.66 and 1 at 3.69 Å)", "Au": "8 Ca at 3.12 Å, 2 Ag at 3.64 Å and 4 Au at 3.66 Å"}, "lowest_mixture_of_other_formulas": [{"formula": "Ca2AgAu", "space_group": "Pmc2_1", "share_of_atoms": 0.667, "formation_energy_eV_per_atom": -0.586, "structure_is_from": "OQMD"}, {"formula": "CaAg", "space_group": "Pnma", "share_of_atoms": 0.333, "formation_energy_eV_per_atom": -0.308, "structure_is_by_analogy": true}], "energy_above_that_mixture_meV_per_atom": 33}, "structure": {"cell": {"a": 3.66, "c": 10.972}, "sites": [["Ca", "1a", 0, 0, 0], ["Ca", "2g", 0, 0, 0.3409], ["Ag", "2h", 0.5, 0.5, 0.168], ["Au", "1d", 0.5, 0.5, 0.5]], "relaxed_in": "r²SCAN", "before_relaxation": {"source": "a calculated one from the Alexandria database", "space_group": "P4/mmm", "cell": {"a": 3.717, "c": 10.898}, "sites": [["Ca", "1a", 0, 0, 0], ["Ca", "2g", 0, 0, 0.3395], ["Ag", "2h", 0.5, 0.5, 0.168], ["Au", "1d", 0.5, 0.5, 0.5]]}}, "notes_on_the_results": {"notes": ["The CaAg in the mixture lies 2 meV per atom below a measured form, which is in space group Cmcm (COD 1509163).", "Another structure of this formula, one from Alexandria in space group Cmmm, lies 1 meV per atom below the crystal, which counts as a tie, and has nearly the same volume.", "No lower state came from starting with parallel or opposed spins."]}, "run_times": {"relaxation_and_ground_state": ["The learned potential PET-MAD, first guess at the structure, which DFT may not use (6 atoms): 13 s on 4 vCPUs (AMD EPYC).", "r²SCAN single point, 12 runs: from 7 s (6 atoms, 100 k-points, spin-polarised) to 19 s (12 atoms, 128 k-points, spin-polarised, light settings) on 4 vCPUs, summing to 2.6 min.", "r²SCAN relaxation (6 atoms, 256 k-points, 4 steps): 13 s on 4 vCPUs (AMD EPYC).", "r²SCAN relaxation (6 atoms, 588 k-points, 4 steps): 12 s on 16 vCPUs (Intel Xeon).", "r²SCAN single point with band energies (6 atoms, 288 k-points, bands at 156 k-points): 16 s on 4 vCPUs (AMD EPYC).", "r²SCAN single point with density of states (6 atoms, 128 k-points, 1,024-point k-mesh for the density of states): 24 s on 4 vCPUs (Intel Xeon).", "r²SCAN+SOC single point with density of states (6 atoms, 128 k-points, 1,024-point k-mesh for the density of states): 14 s on 16 vCPUs (AMD EPYC).", "Together these used 22 vCPU-minutes."]}}